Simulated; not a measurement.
{"formula": "TbH3", "space_group": "P-3c1", "property": "Seebeck coefficient against doping and temperature", "of": {"carriers": "holes"}, "method": {"name": "Boltzmann equation at a constant relaxation time, on r²SCAN's bands with spin–orbit coupling", "program": "VASP 6.6.1 and BoltzTraP2 26.3.1", "known_error": "In our tests on six undoped semimetals at 300 K, it had the wrong sign in four, and missed the measured coefficients by 9 to 177 μV/K. In later tests with our DFT code on ScAs and WSi₂, whose bands overlap by over 1 eV, it had the right signs, and missed their small coefficients by up to 7 μV/K. In our tests on 18 doped crystals with gaps under 1 eV in r²SCAN, it missed 76 measured coefficients by 24 μV/K in the median, and nine in ten by under 100."}, "notes": ["The bands are VASP's, with its own PAW files, since our DFT code can't give spin–orbit coupling with the PAW files that we made to hold 4f in the core. So their gap without the coupling can differ from the ground state's.", "BoltzTraP2 interpolated the bands from 76 k-points that symmetry leaves distinct, and misses further points near the edges by about 1 meV.", "The undoped values hang on the gap, and the coefficient above all on the assumption that electrons and holes have the same relaxation time.", "Each mass is that of one parabolic band with as many holes and the same conductivity or Seebeck coefficient. Those are of the holes alone, and count the undoped crystal's own among them.", "The values without an axis are for grains of all orientations side by side.", "While one sign of carrier conducts, the coefficient depends on how the relaxation time changes with energy, and not on its length. The second set of values has scattering in proportion to the density of states, which in doped crystals missed measurements by more, nearly always falling short, and sometimes had the wrong sign.", "Doping only moves the Fermi level in the static crystal's bands, which is crude at 10²¹ per cm³. Phonon drag and polarons are left out, and whether the crystal can be so doped or so heated isn't calculated.", "The remaining notes are on the crystal's structure and ground state.", "Tb is calculated as trivalent, with its 4f electrons held in the core, so their moment and levels are left out. Its PAW file is pslibrary's, regenerated with an added f projector that was set by agreement with VASP."], "caution": "Some of these results are doubtful; see the notes after them.", "structure": {"cell": {"a": 6.362, "c": 6.635}, "sites": [["Tb", "6f", 0.3372, 0, 0.25], ["H", "2a", 0, 0, 0.25], ["H", "4d", "1/3", "2/3", 0.1869], ["H", "12g", 0.0309, 0.352, 0.9087]], "relaxed_in": "r²SCAN", "starting_structure": "a calculated one from the Materials Project"}, "values": {"net_doping_per_cm3": [1e+18, 1e+19, 1e+20, 1e+21], "seebeck_coefficient_microvolt_per_K": {"300 K": [33, 118, 48, null], "600 K": [22, 70, 90, null], "900 K": [18, 46, 114, null]}, "seebeck_coefficient_with_scattering_by_density_of_states_microvolt_per_K": {"300 K": [53, 92, 29, null], "600 K": [46, 70, 57, null], "900 K": [42, 56, 75, null]}, "seebeck_coefficient_by_axis_microvolt_per_K": {"a": {"300 K": [23, 114, 48, null], "600 K": [11, 61, 91, null], "900 K": [8, 37, 114, null]}, "c": {"300 K": [54, 124, 48, null], "600 K": [42, 86, 89, null], "900 K": [38, 64, 114, null]}}, "conductivity_over_relaxation_time_1e18_per_ohm_m_s": {"300 K": [0.67, 1.0, 7.8, null], "600 K": [1.9, 2.0, 7.8, null], "900 K": [3.5, 3.6, 8.0, null]}, "conductivity_over_relaxation_time_by_axis_1e18_per_ohm_m_s": {"a": {"300 K": [0.66, 0.96, 7.4, null], "600 K": [1.9, 2.0, 7.4, null], "900 K": [3.4, 3.5, 7.7, null]}, "c": {"300 K": [0.69, 1.1, 8.6, null], "600 K": [1.9, 2.2, 8.5, null], "900 K": [3.5, 3.7, 8.6, null]}}, "undoped_seebeck_coefficient_microvolt_per_K": {"300 K": 16, "600 K": 16, "900 K": 15}, "undoped_seebeck_coefficient_with_scattering_by_density_of_states_microvolt_per_K": {"300 K": 43, "600 K": 43, "900 K": 40}, "undoped_seebeck_coefficient_by_axis_microvolt_per_K": {"a": {"300 K": 4, "600 K": 5, "900 K": 5}, "c": {"300 K": 37, "600 K": 37, "900 K": 35}}, "undoped_conductivity_over_relaxation_time_1e18_per_ohm_m_s": {"300 K": 0.66, "600 K": 1.9, "900 K": 3.4}, "undoped_conductivity_over_relaxation_time_by_axis_1e18_per_ohm_m_s": {"a": {"300 K": 0.65, "600 K": 1.9, "900 K": 3.4}, "c": {"300 K": 0.68, "600 K": 1.9, "900 K": 3.5}}, "undoped_carriers_of_each_sign_per_cm3": {"300 K": 4.5e+18, "600 K": 1.3e+19, "900 K": 2.5e+19}, "fermi_level_below_the_valence_band_top_eV": {"300 K": [0.01, 0.04, 0.22, null], "600 K": [0.01, 0.04, 0.21, null], "900 K": [0.02, 0.04, 0.2, null]}, "conductivity_mass_in_electron_masses": {"300 K": [0.35, 0.35, 0.36, null], "600 K": [0.35, 0.35, 0.37, null], "900 K": [0.36, 0.36, 0.37, null]}, "seebeck_mass_in_electron_masses": {"300 K": [0.34, 0.34, 0.35, null], "600 K": [0.35, 0.35, 0.35, null], "900 K": [0.35, 0.35, 0.35, null]}, "highest_power_factor_over_relaxation_time_1e10_W_per_m_K2_s": {"300 K": 2.3, "600 K": 6.3, "900 K": 11}, "doping_at_that_power_factor_per_cm3": {"300 K": 3e+19, "600 K": 9e+19, "900 K": 2e+20}, "seebeck_coefficient_at_that_power_factor_microvolt_per_K": {"300 K": 94, "600 K": 95, "900 K": 95}, "with_a_coefficient_of_at_least_100_microvolt_per_K": {"highest_power_factor_over_relaxation_time_1e10_W_per_m_K2_s": {"300 K": 2.3, "600 K": 6.2, "900 K": 11}, "doping_at_that_power_factor_per_cm3": {"300 K": 3e+19, "600 K": 8e+19, "900 K": 1e+20}, "seebeck_coefficient_at_that_power_factor_microvolt_per_K": {"300 K": 101, "600 K": 102, "900 K": 101}}, "gap_of_these_bands_eV": 0.0}, "ground_state": {"method": "r²SCAN", "program": "our DFT code", "energy_above_hull_meV_per_atom": 0, "magnetic_order_without_4f_moments": "none"}, "notes_on_the_results": {"notes": ["The undoped crystal's own electrons and holes change the coefficient by 10 μV/K or more up to 10¹⁹ per cm³ at 300 K, up to 10¹⁹ at 600 K and up to 10²⁰ at 900 K, and the second set's often at heavier doping and lower temperature too. Those values hang on the gap, and on giving electrons and holes the same relaxation time. r²SCAN can close a real gap. In our DFT code and without spin–orbit coupling, HSE06 gives these bands a gap of 0.27 eV.", "The bands have next to no gap or overlap, against a gap or overlap of under 0.05 eV without spin–orbit coupling. A narrow gap or an overlap can change much with the method, and these results with it. The 4f electrons of Tb are held in the core. That leaves out their moments, which would scatter the carriers, and their levels, which may lie in the gap and trap them.", "Within 0.3 eV of their top, the valence bands have maxima at Γ (one valley).", "If the real crystal has a gap, even HSE06 may leave it too narrow or closed, since the structure was relaxed without one, which can move the bonds that set it.", "A null Seebeck coefficient at one doping is where the Fermi level would lie over 0.5 eV beyond the gap, which wasn't calculated.", "The highest power factor is sought among the dopings of 10¹⁷ to 10²¹ per cm³ that give the coefficient the carriers' own sign, and leave the Fermi level within 0.5 eV of the gap. At 300, 600 and 900 K its coefficient is under 100 μV/K in size, so the carriers' own conduction of heat would leave a poor thermoelectric.", "The remaining notes are on the crystal's structure and ground state.", "The ground state's bands, in r²SCAN, touch or overlap only slightly, and that functional can close a real gap."]}, "run_times": {"this_property": ["VASP, r²SCAN single point, 2 runs (24 atoms): 71 s (3×3×3 k-mesh, light settings) and 3.7 min (243 k-points) on 4 vCPUs (Intel Xeon).", "VASP, r²SCAN single point with band energies (24 atoms, 180 k-points, bands at 334 k-points): 9.4 min on 16 vCPUs (AMD EPYC).", "VASP, r²SCAN+SOC single point with band energies, 3 runs (24 atoms, 336 k-points): from 16 min (bands at 46 k-points) to 24 min (bands at 27 k-points) on 16 vCPUs (AMD EPYC), summing to 59 min.", "BoltzTraP2, band interpolation and Boltzmann transport (24 atoms, 4 bands, 76 irreducible k-points): 2 s on 4 vCPUs (Intel Xeon).", "BoltzTraP2, band interpolation and search for valleys (24 atoms, 4 bands, 76 irreducible k-points): 2 s on 4 vCPUs (Intel Xeon).", "Together these used 19 vCPU-hours."]}}